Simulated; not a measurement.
{"formula": "Y6NiRh5", "space_group": "Cmmm", "property": "plasma frequency and Fermi velocity", "method": {"name": "r²SCAN", "program": "The DFT code and BoltzTraP2 26.3.1", "known_error": "In our tests on 28 metals, its plasma frequencies missed the measured ones by 13% in the median and were mostly too high, most of all in the magnets Fe and FeSn, at 1.7 and 2.6 times the measured."}, "notes": ["BoltzTraP2 interpolated the bands from 2620 irreducible k-points. The sums over the Fermi surface are at 300 K, without spin–orbit coupling. The plasma frequency is Drude's, unscreened. All electrons are taken to have one mean free path λ, which isn't calculated. Correlations that make electrons heavier are left out."], "structure": {"cell": {"a": 4.823, "b": 14.481, "c": 6.811}, "sites": [["Y", "4k", 0, 0, 0.2487], ["Y", "8n", 0, 0.3339, 0.2491], ["Ni", "2b", 0.5, 0, 0], ["Rh", "2c", 0.5, 0, 0.5], ["Rh", "4i", 0, 0.1665, 0], ["Rh", "4j", 0, 0.1671, 0.5]], "relaxed_in": "r²SCAN", "starting_structure": "a calculated one from the Alexandria database"}, "values": {"plasma_frequency_eV": 3.86, "rms_fermi_velocity_1e5_m_per_s": 4.91, "resistivity_times_mean_free_path_1e-16_ohm_m2": 18.7, "lowest_plasma_frequency_eV": 3.5, "highest_plasma_frequency_eV": 4.1, "resistivity_times_mean_free_path_along_best_axis_1e-16_ohm_m2": 17.6, "resistivity_times_mean_free_path_along_worst_axis_1e-16_ohm_m2": 19.5}, "ground_state": {"method": "r²SCAN", "program": "dft", "energy_above_hull_meV_per_atom": 13, "magnetic_order": "none"}, "notes_on_the_results": {"notes": ["The plasma frequency is 4.10 eV along a, 3.97 along b and 3.50 along c, with a root mean square of 3.86. On their own k-mesh, these sums have 0.47 states per eV and atom at the Fermi level.", "The resistivity times λ is 17.6 × 10⁻¹⁶ Ω m² along a, 19.2 along b and 19.5 along c, with a harmonic mean of 18.7."]}, "run_times": {"this_property": ["r²SCAN single point with band energies, 12 runs (12 atoms, 192 k-points): from 12 s (bands at 168 k-points) to 36 s (bands at 873 k-points) on 16 vCPUs (AMD EPYC), summing to 4.5 min.", "BoltzTraP2, band interpolation and Boltzmann transport, 5 runs (12 atoms, 8 bands): from 5 s (168 irreducible k-points) to 55 s (2,620 irreducible k-points) on 4 vCPUs (AMD EPYC), summing to 89 s.", "Together these used 79 vCPU-minutes."]}}